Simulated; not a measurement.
{"formula": "RbNaMoS4", "space_group": "P2_1/m", "property": "effective masses", "method": {"name": "r²SCAN+rVV10 without spin–orbit coupling or phonons, as the bare bands' conductivity masses, averaged over each edge's carriers at 300 K", "program": "The DFT code and BoltzTraP2 26.3.1", "known_error": "In our tests against HSE06 with spin–orbit coupling, r²SCAN's mean masses were 8% off for the electrons of 12 semiconductors and 13% off for the holes of nine, which were mostly too light."}, "notes": ["A carrier's mass is the harmonic mean over directions.", "The distance to the next band is the least at one k-point, among the states within 0.1 eV of the edge.", "Coordinates of k are in the reciprocal axes of the conventional cell.", "The remaining notes are on the crystal's structure and ground state.", "The gap in r²SCAN+rVV10 is typically 20 to 30% too narrow, by our tests."], "structure": {"cell": {"a": 6.498, "b": 6.86, "c": 9.016, "beta": 108.7}, "sites": [["Rb", "2e", 0.2168, 0.25, 0.4264], ["Na", "2e", 0.2723, 0.25, 0.9556], ["Mo", "2e", 0.7016, 0.25, 0.8155], ["S", "2e", 0.8983, 0.25, 0.0609], ["S", "2e", 0.9021, 0.25, 0.6597], ["S", "4f", 0.5132, 0.0045, 0.2311]], "relaxed_in": "r²SCAN+rVV10", "starting_structure": "a calculated one from the Alexandria database"}, "values": {"electron_mass_mₑ": 1.1, "electron_masses_by_direction_mₑ": {"along b": 0.6, "at 19° from a": 1.4, "at 19° from the normal to the ab plane": 2.6}, "electron_density_of_states_mass_mₑ": 1.2, "effective_density_of_conduction_states_at_300_K_per_cm3": 3.4e+19, "conduction_bottom_at": "Γ", "distance_to_the_next_conduction_band_eV": 0.39, "hole_mass_mₑ": 1.6, "hole_masses_by_direction_mₑ": {"along b": 0.67, "at 8° from a": 3.5, "at 8° from the normal to the ab plane": 15}, "hole_density_of_states_mass_mₑ": 3.8, "effective_density_of_valence_states_at_300_K_per_cm3": 1.9e+20, "valence_top_at": "near k = (0.37, 0, −0.3)", "distance_to_the_next_valence_band_eV": 0.02}, "ground_state": {"method": "r²SCAN+rVV10", "program": "dft", "energy_above_hull_meV_per_atom": 33, "magnetic_order": "none"}, "run_times": {"this_property": ["r²SCAN+rVV10 single point with band energies, 5 runs (14 atoms, 24 k-points): from 9 s (bands at 48 k-points) to 31 s (bands at 320 k-points) on 16 vCPUs (Intel Xeon), summing to 1.7 min.", "r²SCAN+rVV10 single point with band energies (14 atoms, 24 k-points, bands at 1 k-point): 18 s on 4 vCPUs (Intel Xeon).", "BoltzTraP2, band interpolation and Boltzmann transport (14 atoms, 7 bands, 549 irreducible k-points): 4 s on 4 vCPUs (AMD EPYC).", "Together these used 28 vCPU-minutes."]}}